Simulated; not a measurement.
{"formula": "UCoGa", "space_group": "P-62m", "property": "surface energy and work function", "of": {"face": "(0 0 0 1)", "terminations": ["U3Co, with Co2Ga3 at 1.97 Å beneath it as cut", "Co2Ga3, with U3Co at 1.97 Å beneath it as cut"]}, "method": {"name": "r²SCAN on a slab", "program": "dft", "known_error": "In our r²SCAN tests on four faces of Fe and Ni, work functions were 0.25 to 1.0 eV too low, and Fe's mean surface energy matched measurement; other magnets' are untested."}, "notes": ["The slab was started in the crystal's magnetic order, and no other was tried at the face.", "Its f electrons can settle in other orbitals than the crystal's, which isn't checked directly. In our tests that moved a metal's surface energy by about 0.1 J/m², and made an oxide's far too high.", "The surface stress is rough: in our test on one face of a metal, it went from 0.8 to 1.9 N/m with the mesh and the thickness.", "The moments are sizes, for each element's outermost atoms, however deep those lie. Each is within a sphere whose radius is about 0.4 of its atom's shortest bond, so a change in that bond at the face changes the value by that alone.", "The cut breaks 23.6 U–Ga (2.98 to 3.15 Å), 15.8 U–Co (2.79 Å) and 7.9 Co–Ga (2.51 Å) bonds per nm², for the two new faces together.", "The slab's two sides differ, so its energy and stress are their means, and any pair of numbers is in the order of the terminations.", "The slab is bare and stoichiometric. A learned potential (PET-OMat) chose its cut and starting positions, from which r²SCAN relaxed it, with its middle held. A reconstruction may have been missed, and no other thickness was tried.", "The values leave out spin–orbit coupling.", "The remaining notes are on the crystal's structure and ground state.", "A partly filled 5f shell has several states in r²SCAN, and a calculation can end in one that is up to 0.1 eV per atom above the lowest, with another gap and another ranking of the magnetic orders. In our tests, r²SCAN's volumes for metals with moments on uranium ran from 4% too small to 7% too large.", "DFT can miss strong correlation in the 5f bands of uranium, so the real states at the Fermi level may be quite different.", "r²SCAN can give a metal moments that are too large, or that the real one lacks, and can choose the wrong order."], "caution": "Some of these results are doubtful; see the notes after them.", "values": {"mean_surface_energy_J_per_m2": 1.88, "work_function_eV": [3.4, 4.74], "mean_tensile_surface_stress_averaged_over_directions_N_per_m": 2.1, "outer_atoms_move_out_from_slab_middle_A": [{"U": -0.05, "Co": -0.08}, {"Co": -0.14, "Ga": 0.05}], "moment_within_spheres_of_topmost_atoms_μB": [{"U": 2.38, "Co": 0.84}, {"U": 1.82, "Co": 1.36}], "their_moment_within_spheres_in_the_crystal_μB": [{"U": 1.81, "Co": 0.65}, {"U": 1.81, "Co": 0.75}]}, "structure": {"cell": {"a": 6.631, "c": 3.931}, "sites": [["U", "3f", 0.4272, 0, 0], ["Co", "1a", 0, 0, 0], ["Co", "2d", "1/3", "2/3", 0.5], ["Ga", "3g", 0.7652, 0, 0.5]], "relaxed_in": "r²SCAN", "starting_structure": "a calculated one from the Materials Project", "slab": {"atoms": 27, "thickness_A": 11.8, "surface_cell": {"a": 6.63, "b": 6.63, "gamma": 120.0}}}, "ground_state": {"method": "r²SCAN", "program": "dft", "energy_above_hull_meV_per_atom": 0, "magnetic_order": "ferrimagnetic"}, "notes_on_the_results": {"notes": ["Those differ slightly, which adds to the error of any difference between the runs, and can by itself fail a check.", "The remaining notes are on the crystal's structure and ground state.", "The ground state's moments on uranium are the spins alone, without the orbital moments that spin–orbit coupling brings. The real moments on uranium, and their order, may be quite different, and in many such metals they vanish."]}, "run_times": {"this_property": ["The learned potential PET-OMat, first guess at the structure, which DFT may not use (9 atoms): 10 s on 4 vCPUs (AMD EPYC).", "The learned potential PET-OMat, screening and relaxations of candidate slabs, 3 runs (at most 96 atoms): from 35 s (1 face) to 3.0 min (11 faces) on 16 vCPUs, summing to 4.5 min.", "r²SCAN relaxation in a fixed cell (45 atoms, 25 k-points, spin-polarised, cell with vacuum, 6 steps): 2.5 min on one H100 GPU.", "r²SCAN single point (45 atoms, 64 k-points, spin-polarised, cell with vacuum): 2.4 min on one H100 GPU.", "r²SCAN single point, 2 runs (9 atoms, spin-polarised): 5.3 min (1,512 k-points) and 9.4 min (1,664 k-points) on 16 vCPUs.", "r²SCAN relaxation in a fixed cell, 2 runs (spin-polarised, cell with vacuum): 2.9 min (18 atoms, 60 k-points, 5 steps) and 9.1 min (36 atoms, 30 k-points, 7 steps) on 16 vCPUs (Intel Xeon).", "r²SCAN relaxation in a fixed cell (27 atoms, 36 k-points, spin-polarised, cell with vacuum, 5 steps): 2.7 min on 4 vCPUs (Intel Xeon 6975P-C).", "r²SCAN single point, 5 runs (spin-polarised): from 51 s (9 atoms, 1,377 k-points) to 6.9 min (36 atoms, 70 k-points, cell with vacuum) on 16 vCPUs (Intel Xeon), summing to 19 min.", "Together these used 14 vCPU-hours and 5.0 min of an H100.", "These runs were for 4 cuts of its faces together."]}}